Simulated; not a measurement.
{"formula": "La4Bi2PS", "space_group": "Imma", "property": "Bader charges", "method": {"name": "r²SCAN+rVV10, with Bader's analysis of the density", "program": "our DFT code", "known_error": "In our tests on over 100 crystals, our DFT code's and VASP's mean charges of an element differed by 0.01 e in the median, and by about 0.3 e at most, in perchlorates, where our DFT code's match a calculation with all the electrons."}, "notes": ["A Bader charge is not an oxidation state: in a salt it's usually smaller, and in an alloy it also counts how the atoms share the space.", "Our own script averages the atoms' charges, and gives any maximum of the density on a bond between two like atoms of a non-metal or metalloid to those atoms.", "Electrons between the atoms, as in an electride, count as an atom's unless the density has a maximum there.", "The values leave out spin–orbit coupling."], "structure": {"cell": {"a": 8.857, "b": 8.943, "c": 12.568}, "sites": [["La", "8h", 0, 0.0185, 0.7428], ["La", "8i", 0.2355, 0.25, 0.5095], ["Bi", "4a", 0, 0, 0], ["Bi", "4c", 0.25, 0.25, 0.25], ["P", "4d", 0.25, 0.25, 0.75], ["S", "4b", 0, 0, 0.5]], "relaxed_in": "r²SCAN+rVV10", "starting_structure": "a calculated one from the Alexandria database"}, "values": {"mean_charges_e": {"La": 1.59, "Bi": -1.53, "P": -1.83, "S": -1.48}, "mean_basin_volumes_Å3": {"La": 23.9, "Bi": 44.0, "P": 34.1, "S": 31.1}}, "ground_state": {"method": "r²SCAN+rVV10", "program": "our DFT code", "energy_above_hull_meV_per_atom": 63, "magnetic_order": "none"}, "run_times": {"this_property": ["Our DFT code, r²SCAN+rVV10 single point with Bader charges (16 atoms, 192 k-points): 38 s on 16 vCPUs (Intel Xeon)."]}}